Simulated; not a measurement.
{"formula": "Tl3BSe3", "space_group": "P2_1/m", "property": "lattice thermal conductivity", "of": {"temperature_K": 300}, "method": {"name": "the phonons' Boltzmann equation with three-phonon, four-phonon and isotope scattering, and wave-like tunnelling between branches, on forces from r²SCAN+rVV10", "program": "The DFT code, phono3py 4.13 and FourPhonon 1.3, with our own scripts for the force constants", "known_error": "In our tests near 300 K, some in PBEsol, crystals that were too anharmonic for this method or had imaginary modes came out at 0.3 to 4 times the measured value."}, "notes": ["An element's sites are numbered in the order in which the structure lists them.", "Wavevectors q are in the reciprocal axes of the conventional cell.", "The vibrations are calculated without spin–orbit coupling, which can shift them with such heavy atoms.", "The remaining notes are on the crystal's structure and ground state.", "Without spin–orbit coupling, a narrow gap in r²SCAN+rVV10 of a compound of Sb, Te, Hg or Tl can be too wide as well as too narrow.", "With spin–orbit coupling a gap in r²SCAN+rVV10 is usually too narrow, so it needn't be nearer the real one than the gap without."], "caution": "Some of these results are doubtful; see the notes after them.", "values": {"conductivity_W_per_m_K": null}, "structure": {"cell": {"a": 5.546, "b": 10.098, "c": 6.832, "beta": 97.01}, "sites": [["Tl", "2e", 0.1921, 0.25, 0.0201], ["Tl", "4f", 0.2679, 0.5571, 0.6672], ["B", "2e", 0.6071, 0.25, 0.7389], ["Se", "2e", 0.3106, 0.25, 0.5519], ["Se", "4f", 0.2456, 0.5822, 0.1669]], "relaxed_in": "r²SCAN+rVV10", "starting_structure": "a measured one from the Crystallography Open Database"}, "ground_state": {"method": "r²SCAN+rVV10", "program": "dft", "energy_above_hull_meV_per_atom": 0, "magnetic_order": "none"}, "notes_on_the_results": {"notes": ["The conductivity isn't settled, since at 300 K the calculated widths of its phonons are on average 10.7% of their frequencies, and we trust this perturbation theory only up to 8%. Without four-phonon scattering, whose calculated rates are unsure once they are so high, the mean width would be 7.1%. The fitted force constants give no imaginary phonon.", "The solution itself came to 0.28 W/(m K), as a mean over directions. That and the figures below may be far off, and count as no values. In our tests, crystals that were too anharmonic mostly came out at 0.4 to 0.9 times their measured conductivities, but CuI at 4 times. The force constants were fitted to the forces in 100 randomly displaced supercells, with Born charges found by perturbation theory with r²SCAN.", "By direction, the solution came to 0.26 W/(m K) along a, 0.31 along b and 0.27 along c, and its principal values are 0.22, 0.31 and 0.33. The lowest lies 38° from a.", "The heat capacity is 1.40 MJ/(m³ K). In displacements as large as classical thermal motion's, the cubic forces are 21% of the harmonic ones. The strongest bonds set that figure, which says little of a loosely held atom. Over all the modes, most of which carry little heat, the phonons' widths are on average 10.7% of their frequencies, and would be 7.1% without four-phonon scattering. Four-phonon collisions make 24% of the scattering of those that carry the heat.", "Half of the heat is carried by phonons below 17 cm⁻¹, and nine tenths below 56, in a spectrum that reaches 723 and whose widest gap runs from 362 to 705. Half is carried by free paths of over 4.8 nm, in modes that hold 0.87% of the heat capacity. Half is carried by phonons that are faster than 0.91 km/s, and half by those that live longer than 5.0 ps. These medians follow whichever modes still carry the heat, so more scattering can raise them.", "By frequency, in steps of 10 cm⁻¹ from zero, the shares of the heat are 24, 37, 16, 7, 4, 2, 2 and 2%, with 4% above 80. By branch, counted from the lowest at each wavevector, the first 6 carry 21, 24, 22, 6, 4 and 2%, and the other 36 together 21%.", "These are the 8 modes with the largest shares of the heat on this mesh of 495 wavevectors, each with its number of equivalent wavevectors, its frequency, speed and lifetime, and their joint share: branch 3 at q = (0, 1/5, 0), ×2, 14 cm⁻¹, 2.0 km/s, 12 ps, 3.0%; branch 2 at q = (1/11, 0, 0), ×2, 6 cm⁻¹, 1.2 km/s, 41 ps, 2.8%; branch 3 at q = (0, 0, 1/9), ×2, 13 cm⁻¹, 2.3 km/s, 12 ps, 2.8%; branch 2 at q = (0, 0, 1/9), ×2, 5 cm⁻¹, 1.1 km/s, 43 ps, 2.6%; branch 3 at q = (1/11, 0, 0), ×2, 10 cm⁻¹, 1.8 km/s, 17 ps, 2.6%; branch 3 at q = (0, 1/5, 1/9), ×4, 17 cm⁻¹, 1.7 km/s, 8.7 ps, 2.5%; branch 2 at q = (0, 1/5, 0), ×2, 8 cm⁻¹, 1.1 km/s, 31 ps, 2.4%; branch 1 at q = (1/11, 0, 0), ×2, 5 cm⁻¹, 0.92 km/s, 50 ps, 2.0%. The modes nearest Γ also stand for the longer waves that the mesh misses, so their shares, and those of the lowest frequencies, depend on the mesh. The four-phonon rates are sampled at random, so the lifetime and share of a mode that is scattered mostly that way can be far off.", "It would be 23% higher without four-phonon scattering, 1% higher with one isotope of each element, and the same by relaxation times, which treat every collision as resisting the flow. Tunnelling between modes gives 45% of it, or 0.13 W/(m K), which is left out of the shares of the heat above. Our own correction for the longest sound waves, which phono3py's mesh samples poorly, gives 8% of the conductivity. In grains of 100 nm, whose walls scatter every phonon, it is 0.27 W/(m K), or 96% as much. That includes 0.13 W/(m K) of tunnelling, which was calculated again with the walls' scattering added to the modes' widths. Of the heat in those grains, tunnelling aside, half is carried below 18 cm⁻¹ and nine tenths below 59, and the lowest three branches carry 62%. With tunnelling, the conductivity within such a grain is 0.24 W/(m K) along a, 0.29 along b and 0.26 along c. Tunnelling isn't calculated again for the mean values without four-phonon scattering and with one isotope of each element, but is held at 0.13 W/(m K).", "By the fitted force constants, the lowest optical mode at Γ is 19 cm⁻¹, with 81% of its kinetic energy on Tl (75% on Tl2) and 19% on Se (18% on Se2); and the lowest mode of the waves that double the cell, at q = (0, 1/2, 0), is 13 cm⁻¹, moving the atoms mostly along c, with 73% of its kinetic energy on Tl (52% on Tl2 and 20% on Tl1) and 27% on Se (18% on Se2). Under 40 cm⁻¹ the fit can be off by tens of cm⁻¹, and can hide a weak instability. A mode can be low because its atoms are heavy, so these shares needn't show which atom is held most loosely.", "At 300 K its phonons are strongly damped. Heat then also shifts their frequencies, which is left out, and can change the value by a third or more.", "A separate calculation of its harmonic spectrum, by frozen waves, found no imaginary mode at its own wavevectors."]}, "run_times": {"this_property": ["Drawing of randomly displaced supercells: 1 s on 4 vCPUs (Intel Xeon).", "r²SCAN+rVV10 single point, 104 runs: from 8 s (56 atoms, 4 k-points) to 42 s (70 atoms, 2×2×2 k-mesh) on 16 vCPUs, summing to 34 min.", "r²SCAN DFPT permittivity and Born charges with their ground state (14 atoms, 60 k-points, further k-points of its own for the field's response): 1.8 min on 16 vCPUs (AMD EPYC).", "phono3py and FourPhonon, phonon Boltzmann transport with three-phonon scattering and randomly sampled four-phonon processes, after a fit of force constants to given forces (14 atoms, 495 three-phonon q-points): 6.5 min on 16 vCPUs (AMD EPYC).", "Together these used 11 vCPU-hours."]}}